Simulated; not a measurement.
{"formula": "CoPd2Se4", "space_group": "Imma", "property": "electric field gradients and quadrupole couplings", "method": {"name": "r²SCAN", "program": "dft", "known_error": "In our tests on 74 crystals, 83 quadrupole couplings of various elements lay typically 10% from the measured ones, and within 25% four times in five, though small ones can be far off."}, "notes": ["The gradients are for atoms at rest. Vzz is the tensor's principal value of largest size. A coupling is the size of eQVzz/h, for the isotope's tabulated quadrupole moment Q (Stone, IAEA, INDC(NDS)-0833, 2021). A site's number counts its element's sites in the structure's order."], "caution": "Some of these results are doubtful; see the notes after them.", "values": {"sites": {"Co": {"Vzz_1e21_V_per_m2": -2.19, "asymmetry": 0.68, "Vzz_axis": "at 49° to its shortest bond (to Se)", "isotope": "59Co", "quadrupole_coupling_size_MHz": 22.2, "highest_NQR_line_MHz": 4.53}, "Pd1": {"Vzz_1e21_V_per_m2": null}, "Pd2": {"Vzz_1e21_V_per_m2": null}, "Se1": {"Vzz_1e21_V_per_m2": 9.44, "asymmetry": 0.26}, "Se2": {"Vzz_1e21_V_per_m2": -8.5, "asymmetry": 0.86}}}, "structure": {"cell": {"a": 7.151, "b": 7.417, "c": 10.291}, "sites": [["Co", "4c", 0.25, 0.25, 0.25], ["Pd", "4a", 0, 0, 0], ["Pd", "4e", 0, 0.25, 0.6304], ["Se", "8h", 0, 0.0351, 0.2445], ["Se", "8i", 0.2347, 0.25, 0.0193]], "relaxed_in": "r²SCAN", "starting_structure": "a calculated one from the Alexandria database"}, "ground_state": {"method": "r²SCAN", "program": "dft", "energy_above_hull_meV_per_atom": 20, "magnetic_order": "none"}, "notes_on_the_results": {"notes": ["In 10²¹ V/m², Vzz comes out as −2.87 (asymmetry 0.18) at Pd1 and −1.47 (asymmetry 0.33) at Pd2. That isn't given as a value, since it's what is left of large parts that cancel, on which our codes have disagreed.", "By Löwdin's projections, Co's d orbitals hold 7.82 electrons, and dxy + dx²−y² − (dxz + dyz)/2 − dz² is −0.04, with z along the axis of Vzz. These counts move charge from anions to cations, so they compare only between sites with like neighbours, and to about 0.03 electron. A positive imbalance makes Vzz more positive, but uneven p orbitals, which aren't counted, often outweigh it.", "At Se1 and Se2, a coarser mesh of k-points may change the gradient by up to a quarter, or by 0.04 × 10²¹ V/m² where it is small.", "Where the asymmetry is near 1, Vzz's sign and axis say little."]}, "run_times": {"this_property": ["r²SCAN single point with electric field gradients, 2 runs (14 atoms): 21 s (7×7×7 k-mesh) and 24 s (9×9×9 k-mesh) on 16 vCPUs (Intel Xeon).", "r²SCAN single point (14 atoms, 7×7×7 k-mesh): 28 s on 16 vCPUs (Intel Xeon).", "Together these used 19 vCPU-minutes."]}}